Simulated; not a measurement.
{"formula": "Dy5Ge3C", "space_group": "P6_3/mcm", "property": "plasma frequency and Fermi velocity", "method": {"name": "r²SCAN", "program": "Our DFT code and BoltzTraP2 26.3.1", "known_error": "In our tests on 28 metals, its plasma frequencies missed the measured ones by 13% in the median and were mostly too high, most of all in the magnets Fe and FeSn, at 1.7 and 2.6 times the measured."}, "notes": ["BoltzTraP2 interpolated the bands from 780 irreducible k-points. The sums over the Fermi surface are at 300 K, without spin–orbit coupling. The plasma frequency is Drude's, unscreened. All electrons are taken to have one mean free path λ, which isn't calculated. Correlations that make electrons heavier are left out.", "The remaining notes are on the crystal's structure and ground state.", "Dy is calculated as trivalent, with its 4f electrons held in the core, so their moment and levels are left out. Its PAW file is pslibrary's, regenerated with an added f projector that was set by agreement with VASP."], "values": {"plasma_frequency_eV": 1.92, "rms_fermi_velocity_1e5_m_per_s": 2.06, "resistivity_times_mean_free_path_1e-16_ohm_m2": 30.6, "lowest_plasma_frequency_eV": 1.13, "highest_plasma_frequency_eV": 2.92, "resistivity_times_mean_free_path_along_best_axis_1e-16_ohm_m2": 14.4, "resistivity_times_mean_free_path_along_worst_axis_1e-16_ohm_m2": 69.2}, "structure": {"cell": {"a": 8.452, "c": 6.493}, "sites": [["Dy", "4d", "1/3", "2/3", 0], ["Dy", "6g", 0.2204, 0, 0.25], ["Ge", "6g", 0.5894, 0, 0.25], ["C", "2b", 0, 0, 0]], "relaxed_in": "r²SCAN", "starting_structure": "a calculated one from the Materials Project"}, "ground_state": {"method": "r²SCAN", "program": "our DFT code", "energy_above_hull_meV_per_atom": 29, "magnetic_order_without_4f_moments": "none"}, "notes_on_the_results": {"notes": ["The plasma frequency is 1.13 eV in the ab plane and 2.92 along c, with a root mean square of 1.92. On their own k-mesh, these sums have 0.74 states per eV and atom at the Fermi level.", "The resistivity times λ is 69.2 × 10⁻¹⁶ Ω m² in the ab plane and 14.4 along c, with a harmonic mean of 30.6."]}, "run_times": {"this_property": ["Our DFT code, r²SCAN single point with band energies, 9 runs (18 atoms, 150 k-points): from 14 s (bands at 28 k-points) to 64 s (bands at 780 k-points) on 16 vCPUs (AMD EPYC), summing to 5.6 min.", "BoltzTraP2, band interpolation and Boltzmann transport, 5 runs (18 atoms): from 2 s (7 bands, 28 irreducible k-points) to 8 s (8 bands, 780 irreducible k-points) on 4 vCPUs (AMD EPYC), summing to 18 s.", "Together these used 91 vCPU-minutes."]}}